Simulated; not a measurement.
{"formula": "Ba2CuGa7", "space_group": "P-4m2", "property": "plasma frequency and Fermi velocity", "method": {"name": "r²SCAN", "program": "The DFT code and BoltzTraP2 26.3.1", "known_error": "In our tests on 28 metals, its plasma frequencies missed the measured ones by 13% in the median and were mostly too high, most of all in the magnets Fe and FeSn, at 1.7 and 2.6 times the measured."}, "notes": ["BoltzTraP2 interpolated the bands from 4185 irreducible k-points. The sums over the Fermi surface are at 300 K, without spin–orbit coupling. The plasma frequency is Drude's, unscreened. All electrons are taken to have one mean free path λ, which isn't calculated. Correlations that make electrons heavier are left out."], "structure": {"cell": {"a": 4.484, "c": 10.843}, "sites": [["Ba", "2g", 0, 0.5, 0.248], ["Cu", "1a", 0, 0, 0], ["Ga", "1b", 0.5, 0.5, 0], ["Ga", "1c", 0.5, 0.5, 0.5], ["Ga", "1d", 0, 0, 0.5], ["Ga", "2g", 0, 0.5, 0.6326], ["Ga", "2g", 0, 0.5, 0.88]], "relaxed_in": "r²SCAN", "starting_structure": "a calculated one from the Alexandria database"}, "values": {"plasma_frequency_eV": 3.89, "rms_fermi_velocity_1e5_m_per_s": 6.33, "resistivity_times_mean_free_path_1e-16_ohm_m2": 21.7, "lowest_plasma_frequency_eV": 2.88, "highest_plasma_frequency_eV": 4.31, "resistivity_times_mean_free_path_along_best_axis_1e-16_ohm_m2": 17.7, "resistivity_times_mean_free_path_along_worst_axis_1e-16_ohm_m2": 40.0}, "ground_state": {"method": "r²SCAN", "program": "dft", "energy_above_hull_meV_per_atom": 28, "magnetic_order": "none"}, "notes_on_the_results": {"notes": ["The plasma frequency is 4.31 eV in the ab plane and 2.88 along c, with a root mean square of 3.89. On their own k-mesh, these sums have 0.32 states per eV and atom at the Fermi level.", "The resistivity times λ is 17.7 × 10⁻¹⁶ Ω m² in the ab plane and 40.0 along c, with a harmonic mean of 21.7."]}, "run_times": {"this_property": ["r²SCAN single point with band energies (10 atoms, 196 k-points, bands at 50 k-points): 23 s on 4 vCPUs (AMD EPYC).", "r²SCAN single point with band energies, 11 runs (10 atoms, 196 k-points): from 15 s (bands at 105 k-points) to 2.2 min (bands at 2,093 k-points) on 16 vCPUs, summing to 8.7 min.", "BoltzTraP2, band interpolation and Boltzmann transport, 5 runs (10 atoms, 4 bands): from 3 s (50 irreducible k-points) to 18 s (1,560 irreducible k-points) on 4 vCPUs (Intel Xeon), summing to 40 s.", "BoltzTraP2, band interpolation and Boltzmann transport (10 atoms, 4 bands, 4,185 irreducible k-points): 90 s on 32 vCPUs (AMD EPYC).", "Together these used 3.2 vCPU-hours."]}}